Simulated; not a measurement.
{"formula": "AgGaO2", "space_group": "P6_3/mmc", "property": "Seebeck coefficient against doping and temperature", "of": {"carriers": "holes"}, "method": {"name": "Boltzmann equation at a constant relaxation time, on r²SCAN's bands with spin–orbit coupling", "program": "The DFT code and BoltzTraP2 26.3.1", "known_error": "In our only tests with gaps over 1 eV in r²SCAN, on three oxides and TiCoSb, whose gaps reach 2.2 eV, it fell short of all 14 measured coefficients, typically by a third. Our checks add no k-points between the lines that a note describes, so a value can occasionally be off by several times what they show, above all where many bands cross near an edge, as in a supercell."}, "notes": ["Each mass is that of one parabolic band with as many holes and the same conductivity or Seebeck coefficient. Those are of the holes alone, and count the undoped crystal's own among them.", "The values without an axis are for grains of all orientations side by side.", "While one sign of carrier conducts, the coefficient depends on how the relaxation time changes with energy, and not on its length. The second set of values has scattering in proportion to the density of states, which in doped crystals missed measurements by more, nearly always falling short, and sometimes had the wrong sign.", "Doping only moves the Fermi level in the static crystal's bands, which is crude at 10²¹ per cm³. Phonon drag and polarons are left out, and whether the crystal can be so doped or so heated isn't calculated.", "The remaining notes are on the crystal's structure and ground state.", "r²SCAN puts Cu's and Ag's filled d levels too high, so such a compound's gap is typically 0.8 to 1.5 eV too narrow, and can close."], "caution": "Some of these results are doubtful; see the notes after them.", "values": {"net_doping_per_cm3": [1e+18, 1e+19, 1e+20, 1e+21], "seebeck_coefficient_microvolt_per_K": {"300 K": [754, 556, 359, 175], "600 K": [826, 628, 430, 233], "900 K": [632, 655, 459, 260]}, "seebeck_coefficient_with_scattering_by_density_of_states_microvolt_per_K": {"300 K": [714, 516, 321, 160], "600 K": [825, 633, 436, 246], "900 K": [-560, 553, 478, 282]}, "seebeck_coefficient_by_axis_microvolt_per_K": {"a": {"300 K": [750, 552, 355, 171], "600 K": [826, 627, 429, 233], "900 K": [698, 659, 463, 264]}, "c": {"300 K": [765, 567, 370, 184], "600 K": [828, 630, 431, 232], "900 K": [490, 645, 451, 250]}}, "conductivity_over_relaxation_time_1e18_per_ohm_m_s": {"300 K": [0.017, 0.17, 1.6, 16], "600 K": [0.016, 0.16, 1.6, 16], "900 K": [0.019, 0.16, 1.6, 16]}, "conductivity_over_relaxation_time_by_axis_1e18_per_ohm_m_s": {"a": {"300 K": [0.018, 0.18, 1.8, 17], "600 K": [0.017, 0.17, 1.7, 17], "900 K": [0.02, 0.17, 1.7, 17]}, "c": {"300 K": [0.014, 0.14, 1.4, 14], "600 K": [0.014, 0.14, 1.4, 14], "900 K": [0.018, 0.14, 1.4, 14]}}, "undoped_seebeck_coefficient_microvolt_per_K": {"600 K": -553, "900 K": -348}, "undoped_seebeck_coefficient_with_scattering_by_density_of_states_microvolt_per_K": {"600 K": -903, "900 K": -593}, "undoped_seebeck_coefficient_by_axis_microvolt_per_K": {"a": {"600 K": -420, "900 K": -240}, "c": {"600 K": -708, "900 K": -471}}, "undoped_conductivity_over_relaxation_time_1e18_per_ohm_m_s": {"600 K": 0.00026, "900 K": 0.017}, "undoped_conductivity_over_relaxation_time_by_axis_1e18_per_ohm_m_s": {"a": {"600 K": 0.00021, "900 K": 0.014}, "c": {"600 K": 0.00037, "900 K": 0.024}}, "undoped_carriers_of_each_sign_per_cm3": {"600 K": 2900000000000000.0, "900 K": 1.9e+17}, "fermi_level_below_the_valence_band_top_eV": {"300 K": [-0.16, -0.1, -0.04, 0.03], "600 K": [-0.38, -0.26, -0.14, -0.01], "900 K": [-0.6, -0.42, -0.24, -0.05]}, "conductivity_mass_in_electron_masses": {"300 K": [1.7, 1.7, 1.7, 1.8], "600 K": [1.8, 1.8, 1.8, 1.8], "900 K": [1.7, 1.7, 1.7, 1.7]}, "seebeck_mass_in_electron_masses": {"300 K": [7.5, 7.5, 7.6, 7.7], "600 K": [6.6, 6.6, 6.6, 6.3], "900 K": [5.5, 5.5, 5.5, 5.3]}, "highest_power_factor_over_relaxation_time_1e10_W_per_m_K2_s": {"300 K": 49, "600 K": 87, "900 K": 110}, "doping_at_that_power_factor_per_cm3": {"300 K": 1e+21, "600 K": 1e+21, "900 K": 1e+21}, "seebeck_coefficient_at_that_power_factor_microvolt_per_K": {"300 K": 175, "600 K": 233, "900 K": 260}, "gap_of_these_bands_eV": 1.13}, "structure": {"cell": {"a": 2.984, "c": 12.418}, "sites": [["Ag", "2c", "1/3", "2/3", 0.25], ["Ga", "2a", 0, 0, 0], ["O", "4f", "1/3", "2/3", 0.0808]], "relaxed_in": "r²SCAN", "starting_structure": "a calculated one from the Open Quantum Materials Database"}, "ground_state": {"method": "r²SCAN", "program": "dft", "energy_above_hull_meV_per_atom": 0, "magnetic_order": "none"}, "notes_on_the_results": {"notes": ["The undoped crystal's own electrons and holes change the coefficient by 10 μV/K or more up to 10¹⁸ per cm³ at 900 K, and the second set's often at heavier doping and lower temperature too. Those values hang on the gap, and on giving electrons and holes the same relaxation time. r²SCAN usually makes a gap too narrow. HSE06 gives these bands a gap of 2.05 eV.", "The bands have a gap of 1.13 eV, against a gap of 1.13 eV without spin–orbit coupling.", "The sums count the calculated bands' states within 1.2 eV of the band edges, with BoltzTraP2's limit on the Fermi function's argument (fd._FD_XMAX) set to 60. For the second set, our script finds the mean squared velocity at each energy in bins of 0.005 meV, on up to eight randomly shifted k-meshes.", "BoltzTraP2 interpolated the bands from 532 k-points that symmetry leaves distinct, and misses further points near the edges by about 1 meV. The crystal's lattice planes lie up to 12.4 Å apart, so each k-point near a band edge was put on a line of 12 across the zone, at right angles to those planes. As a check, the sums were repeated with lines of half as many, and with a Fourier series that is smoother from one line to the next, each time with other random shifts. That changes the given tables of Seebeck coefficients and conductivities by 3% or less, with a coefficient's size taken as at least 86 μV/K and at most 500.", "The undoped values hang on the gap, and the coefficient above all on the assumption that electrons and holes have the same relaxation time. At 600 K they hold only for a perfect crystal, since a real one's defects can outnumber so few carriers. At 300 K so few carriers cross the gap that they aren't given.", "The highest power factor is sought among the dopings of 10¹⁷ to 10²¹ per cm³ that give the coefficient the carriers' own sign, and leave the Fermi level within 0.5 eV of the gap. At 300, 600 and 900 K it is still rising at one of those limits."]}, "run_times": {"this_property": ["r²SCAN+SOC single point with band energies, 3 runs (8 atoms, 128 k-points): from 7 s (bands at 40 k-points) to 11 s (bands at 147 k-points) on 16 vCPUs (AMD EPYC), summing to 27 s.", "r²SCAN+SOC single point with band energies, 2 runs (8 atoms, 128 k-points, bands at 153 k-points): 31 to 37 s each on 4 vCPUs (Intel Xeon).", "BoltzTraP2, band interpolation and Boltzmann transport, 3 runs (8 atoms, 4 bands): from 9 s (451 irreducible k-points) to 10 s (532 irreducible k-points) on 4 vCPUs (AMD EPYC), summing to 29 s.", "Together these used 14 vCPU-minutes."]}}